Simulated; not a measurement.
{"formula": "CsNiPS4", "space_group": "I4/mcm", "property": "spin–orbit splittings at the band edges", "method": {"name": "r²SCAN with spin–orbit coupling", "program": "dft", "known_error": "In our tests on 11 semiconductors with no atom heavier than tellurium, r²SCAN's split-off energies were typically 5% under the measured ones (in Carrier and Wei, arXiv:cond-mat/0403409), while its gaps are usually too narrow, and its spin splittings have had only one test against measurement (Sakano et al., arXiv:1205.3005)."}, "notes": ["The bands, and so the gap, were made self-consistent with spin–orbit coupling, with no atom moved.", "The crystal has an inversion, which with time reversal keeps every level twofold, so no band's spins are split.", "Coordinates of k are in the reciprocal axes of the conventional cell.", "The remaining notes are on the crystal's structure and ground state.", "The gap in r²SCAN+rVV10 is typically 20 to 30% too narrow, by our tests."], "structure": {"cell": {"a": 8.434, "c": 11.793}, "sites": [["Cs", "4a", 0, 0, 0.25], ["Ni", "4d", 0, 0.5, 0], ["P", "4b", 0, 0.5, 0.25], ["S", "16l", 0.1278, 0.6278, 0.1343]], "relaxed_in": "r²SCAN+rVV10", "starting_structure": "a calculated one from the Open Quantum Materials Database"}, "values": {"r²SCAN_gap_without_the_coupling_eV": 1.25, "r²SCAN_gap_with_the_coupling_eV": 1.24, "valence_top_at": "zone-boundary point k = (0, 0, 1)", "conduction_bottom_at": "zone-boundary point k = (0.5, 0.5, 0)", "valence_spin_splitting_meV": 0, "valence_spin_splitting_coefficient_α_eV_Å": 0, "conduction_spin_splitting_meV": 0, "conduction_spin_splitting_coefficient_α_eV_Å": 0}, "ground_state": {"method": "r²SCAN+rVV10", "program": "dft", "energy_above_hull_meV_per_atom": 48, "magnetic_order": "none"}, "notes_on_the_results": {"notes": ["Without the coupling, neither edge is a threefold level that lies clear of the other bands, so no split-off energy is given."]}, "run_times": {"this_property": ["r²SCAN single point, 2 runs (14 atoms): 11 s (3×3×3 k-mesh) and 16 s (5×5×5 k-mesh) on 4 vCPUs (Intel Xeon).", "r²SCAN single point with band energies (14 atoms, 3×3×3 k-mesh, bands at 37 k-points): 7 s on 16 vCPUs (Intel Xeon).", "r²SCAN single point with band energies (14 atoms, 3×3×3 k-mesh, bands at 25 k-points): 17 s on 4 vCPUs (Intel Xeon).", "r²SCAN+SOC single point with band energies (14 atoms, 3×3×3 k-mesh, with a search for the band edges over many further k-points): 13 s on 16 vCPUs (Intel Xeon).", "Together these used 8.3 vCPU-minutes."]}}